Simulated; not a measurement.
{"series": "The ions of ZrClₙ(NEt2), in the gas", "what_changes": "the number of Cl ligands, n", "about": "These values are gathered from the members' own records, and the series may have further members that aren't given here. A pair of members is compared in the methods that have both. The methods disagree on it if two put it in opposite orders, each by more than any stated margin, and it's otherwise too close to tell if one is within that margin. Signs are counted likewise. A percentage is null where the mean size is within the margin. Agreement between methods doesn't show that they're right.", "quantities": [{"quantity": "the vertical ionisation energy, in eV", "methods_and_checks": ["Single points in PySCF, in a triple-zeta basis with diffuse functions (quadruple zeta for CCSD(T)), on ωB97X-D3(BJ) structures, with a shared spin–orbit shift and, unless the value is vertical, zero-point energy. A member may never have been made. The check that follows covers only the members that are marked as within it. On 24 measured vertical ionisation energies of transition metals' compounds (d⁰ and d¹⁰ halides and oxides, metallocenes and two carbonyls), ωB97M-V is off by a mean of 0.22 eV (2.3%), which passes the limit of 5% that was set beforehand, as do its trends."], "members": [{"member": "Zr(NEt2)", "note": "The methods disagree on the spin of Zr(NEt2): the quartet is lower in PBE0-D3(BJ) and r²SCAN-D4, by up to 0.11 eV. The relaxed Zr(NEt2) is taken as the doublet in every method.", "ωB97M-V": 5.74, "PBE0-D3(BJ)": 5.48, "r²SCAN-D4": 5.44, "B2GP-PLYP-D3(BJ)": 5.59, "CCSD(T)": 5.84}, {"member": "ZrCl2(NEt2)", "ωB97M-V": 6.84, "PBE0-D3(BJ)": 6.8, "r²SCAN-D4": 6.77, "B2GP-PLYP-D3(BJ)": 6.74}, {"member": "ZrCl3(NEt2)", "ωB97M-V": 9.05, "PBE0-D3(BJ)": 8.86, "r²SCAN-D4": 8.72, "B2GP-PLYP-D3(BJ)": 9.09}], "agreement": {"margin": 0.05, "all methods": {"on_each_member's_sign": {"agree": 3, "disagree": 0}, "on_each_pair's_order": {"agree": 3, "disagree": 0}}, "PBE0-D3(BJ) against ωB97M-V": {"on_each_member's_sign": {"agree": 3, "disagree": 0}, "on_each_pair's_order": {"agree": 3, "disagree": 0}, "mean_difference": -0.163, "mean_absolute_difference_as_percent_of_the_mean_size": 2.3, "mean_absolute_difference_in_changes_between_members_as_percent_of_their_mean_size": 6.6}, "r²SCAN-D4 against ωB97M-V": {"on_each_member's_sign": {"agree": 3, "disagree": 0}, "on_each_pair's_order": {"agree": 3, "disagree": 0}, "mean_difference": -0.233, "mean_absolute_difference_as_percent_of_the_mean_size": 3.2, "mean_absolute_difference_in_changes_between_members_as_percent_of_their_mean_size": 7.9}, "B2GP-PLYP-D3(BJ) against ωB97M-V": {"on_each_member's_sign": {"agree": 3, "disagree": 0}, "on_each_pair's_order": {"agree": 3, "disagree": 0}, "mean_difference": -0.07, "mean_absolute_difference_as_percent_of_the_mean_size": 1.3, "mean_absolute_difference_in_changes_between_members_as_percent_of_their_mean_size": 5.7}}}, {"quantity": "the adiabatic ionisation energy, in eV", "methods_and_checks": ["Single points in PySCF, in a triple-zeta basis with diffuse functions (quadruple zeta for CCSD(T)), on ωB97X-D3(BJ) structures, with a shared spin–orbit shift and, unless the value is vertical, zero-point energy. A member may never have been made. Each ion has the lowest form that any start reached. Other isomers weren't searched for, and may lie lower. The check that follows covers only the members that are marked as within it. On 23 measured adiabatic ionisation energies of transition metals' compounds (small oxides, carbonyls, Cp compounds and three monofluorides), ωB97M-V is off by a mean of 0.22 eV (2.9%), which passes the limit of 5% that was set beforehand, as do its trends."], "members": [{"member": "Zr(NEt2)", "note": "Zr(NEt2)⁺ has 1 new Zr–C contact at a bonding distance (2.59 Å) and 1 new Zr–H contact at a bonding distance (2.26 Å). So this value isn't comparable with an intact ion's. The methods disagree on the spin of Zr(NEt2): the quartet is lower in PBE0-D3(BJ) and r²SCAN-D4, by up to 0.11 eV. The relaxed Zr(NEt2) is taken as the doublet in every method.", "ωB97M-V": 5.56, "PBE0-D3(BJ)": 5.29, "r²SCAN-D4": 5.28, "B2GP-PLYP-D3(BJ)": 5.45, "CCSD(T)": 5.69}, {"member": "ZrCl2(NEt2)", "note": "ZrCl2(NEt2)⁺ has 1 new Zr–C contact at a bonding distance (2.48 Å). So this value isn't comparable with an intact ion's.", "ωB97M-V": 6.49, "PBE0-D3(BJ)": 6.44, "r²SCAN-D4": 6.45, "B2GP-PLYP-D3(BJ)": 6.41}, {"member": "ZrCl3(NEt2)", "ωB97M-V": 8.34, "PBE0-D3(BJ)": 8.2, "r²SCAN-D4": 8.12, "B2GP-PLYP-D3(BJ)": 8.39}], "agreement": {"margin": 0.05, "all methods": {"on_each_member's_sign": {"agree": 3, "disagree": 0}, "on_each_pair's_order": {"agree": 3, "disagree": 0}}, "PBE0-D3(BJ) against ωB97M-V": {"on_each_member's_sign": {"agree": 3, "disagree": 0}, "on_each_pair's_order": {"agree": 3, "disagree": 0}, "mean_difference": -0.153, "mean_absolute_difference_as_percent_of_the_mean_size": 2.3, "mean_absolute_difference_in_changes_between_members_as_percent_of_their_mean_size": 7.9}, "r²SCAN-D4 against ωB97M-V": {"on_each_member's_sign": {"agree": 3, "disagree": 0}, "on_each_pair's_order": {"agree": 3, "disagree": 0}, "mean_difference": -0.18, "mean_absolute_difference_as_percent_of_the_mean_size": 2.6, "mean_absolute_difference_in_changes_between_members_as_percent_of_their_mean_size": 8.6}, "B2GP-PLYP-D3(BJ) against ωB97M-V": {"on_each_member's_sign": {"agree": 3, "disagree": 0}, "on_each_pair's_order": {"agree": 3, "disagree": 0}, "mean_difference": -0.0467, "mean_absolute_difference_as_percent_of_the_mean_size": 1.2, "mean_absolute_difference_in_changes_between_members_as_percent_of_their_mean_size": 5.8}}}, {"quantity": "the adiabatic electron affinity, in eV", "methods_and_checks": ["Single points in PySCF, in a triple-zeta basis with diffuse functions (quadruple zeta for CCSD(T)), on ωB97X-D3(BJ) structures, with a shared spin–orbit shift and, unless the value is vertical, zero-point energy. A member may never have been made. Each ion has the lowest form that any start reached. Other isomers weren't searched for, and may lie lower. The check that follows covers only the members that are marked as within it. On 36 measured adiabatic electron affinities of transition metals' compounds (mostly oxides and carbonyls, with only two halides), ωB97M-V is off by a mean of 0.20 eV (9.8%), which passes the limit of 12% that was set beforehand, as do its trends."], "members": [{"member": "Zr(NEt2)", "note": "The methods disagree on the spin of Zr(NEt2): the quartet is lower in PBE0-D3(BJ) and r²SCAN-D4, by up to 0.11 eV. The relaxed Zr(NEt2) is taken as the doublet in every method. In the reference determinant of B2GP-PLYP-D3(BJ), Zr(NEt2)⁻ is a mixture of spins (⟨S²⟩ is 2.21, against 2.00 for a pure triplet), which makes B2GP-PLYP-D3(BJ) less sure. Its own record has more doubts.", "ωB97M-V": 0.45, "PBE0-D3(BJ)": 0.56, "r²SCAN-D4": 0.62, "B2GP-PLYP-D3(BJ)": 0.33, "CCSD(T)": 0.42}, {"member": "ZrCl2(NEt2)", "ωB97M-V": 0.83, "PBE0-D3(BJ)": 0.65, "r²SCAN-D4": 0.61, "B2GP-PLYP-D3(BJ)": 0.78}, {"member": "ZrCl3(NEt2)", "ωB97M-V": 1.12, "PBE0-D3(BJ)": 1.04, "r²SCAN-D4": 1.02, "B2GP-PLYP-D3(BJ)": 0.94}], "agreement": {"margin": 0.05, "all methods": {"on_each_member's_sign": {"agree": 3, "disagree": 0}, "on_each_pair's_order": {"agree": 2, "disagree": 0, "too_close_to_tell": 1}}, "PBE0-D3(BJ) against ωB97M-V": {"on_each_member's_sign": {"agree": 3, "disagree": 0}, "on_each_pair's_order": {"agree": 3, "disagree": 0}, "mean_difference": -0.05, "mean_absolute_difference_as_percent_of_the_mean_size": 15.4, "mean_absolute_difference_in_changes_between_members_as_percent_of_their_mean_size": 43.3}, "r²SCAN-D4 against ωB97M-V": {"on_each_member's_sign": {"agree": 3, "disagree": 0}, "on_each_pair's_order": {"agree": 2, "disagree": 0, "too_close_to_tell": 1}, "mean_difference": -0.05, "mean_absolute_difference_as_percent_of_the_mean_size": 20.4, "mean_absolute_difference_in_changes_between_members_as_percent_of_their_mean_size": 58.2}, "B2GP-PLYP-D3(BJ) against ωB97M-V": {"on_each_member's_sign": {"agree": 3, "disagree": 0}, "on_each_pair's_order": {"agree": 3, "disagree": 0}, "mean_difference": -0.117, "mean_absolute_difference_as_percent_of_the_mean_size": 14.6, "mean_absolute_difference_in_changes_between_members_as_percent_of_their_mean_size": 19.4}}}, {"quantity": "the peak of the total cross section for ionisation by electrons, in Å²", "methods_and_checks": ["The binary-encounter-Bethe (BEB) model, on PySCF's Hartree–Fock orbitals with its threshold moved to DFT's ionisation energy, or on G₀W₀'s levels from ωB97X-D3(BJ). Both have core potentials beyond Ne. On 1 measured peak cross section of a transition metal's compound, BEB on Hartree–Fock's levels is off by 0.30 Å² (2.0%), but that is too few to judge."], "members": [{"member": "Zr(NEt2)", "note": "The methods disagree on the spin of Zr(NEt2): the quartet is lower in PBE0-D3(BJ) and r²SCAN-D4, by up to 0.11 eV. The relaxed Zr(NEt2) is taken as the doublet in every method.", "BEB on Hartree–Fock's levels": 18.8, "BEB on G₀W₀'s levels": 21.7}, {"member": "ZrCl2(NEt2)", "BEB on Hartree–Fock's levels": 22.8, "BEB on G₀W₀'s levels": 25.9}, {"member": "ZrCl3(NEt2)", "BEB on Hartree–Fock's levels": 24.7, "BEB on G₀W₀'s levels": 28.3}], "agreement": {"BEB on G₀W₀'s levels against BEB on Hartree–Fock's levels": {"on_each_member's_sign": {"agree": 3, "disagree": 0}, "on_each_pair's_order": {"agree": 3, "disagree": 0}, "mean_difference": 3.2, "mean_absolute_difference_as_percent_of_the_mean_size": 14.5, "mean_absolute_difference_in_changes_between_members_as_percent_of_their_mean_size": 11.9}}}, {"quantity": "the mean static electronic polarisability, in Å³", "methods_and_checks": ["ωB97M-V without its VV10 term, in PySCF, with all electrons in x2c-TZVPPall and diffuse functions. The polarisability is the electronic part alone, from the dipole in small static fields. The check that follows covers only the members that are marked as within it. On 16 measured polarisabilities (of hydrides, halides, three metallocenes and OsO4), ωB97M-V is off by a mean of 0.31 Å³ (3.6%), which passes the limit of 6% that was set beforehand, as do its trends."], "members": [{"member": "Zr(NEt2)", "note": "The methods disagree on the spin of Zr(NEt2): the quartet is lower in PBE0-D3(BJ) and r²SCAN-D4, by up to 0.11 eV. The relaxed Zr(NEt2) is taken as the doublet in every method.", "ωB97M-V": 26.2}, {"member": "ZrCl2(NEt2)", "ωB97M-V": 19.9}, {"member": "ZrCl3(NEt2)", "ωB97M-V": 21.1}]}]}